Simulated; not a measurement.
{"formula": "BaMg2", "space_group": "P6_3/mmc", "property": "surface energy and work function", "of": {"face": "(1 0 -1 1)", "terminations": ["Mg, with Mg at 0.35 Å and Mg at 0.71 Å beneath it as cut", "Ba, with Ba at 0.85 Å and 2 Mg at 1.52 Å beneath it as cut"]}, "method": {"name": "r²SCAN on a slab", "program": "dft", "known_error": "In our r²SCAN tests, work functions were 0.2 eV too low on average and up to 0.7 (37 faces of 16 crystals), and five elements' mean surface energies within 21% of measurement; compounds' are untested."}, "notes": ["The surface stress is rough: in our test on one face of a metal, it went from 0.8 to 1.9 N/m with the mesh and the thickness.", "The slab's two sides differ, so its energy and stress are their means, and any pair of numbers is in the order of the terminations.", "The slab is bare and stoichiometric. A learned potential (PET-OMat) chose its cut and starting positions, from which r²SCAN relaxed it, with its middle held. A reconstruction may have been missed, and no other thickness was tried."], "caution": "The crystal's structure or ground state is in some doubt; see the notes after the results.", "values": {"mean_surface_energy_J_per_m2": 0.59, "work_function_eV": [2.82, 2.12], "mean_tensile_surface_stress_averaged_over_directions_N_per_m": 0.3, "outer_atoms_move_out_from_slab_middle_A": [{"Mg": -0.38}, {"Ba": -0.06}]}, "structure": {"cell": {"a": 6.679, "c": 10.549}, "sites": [["Ba", "4f", "1/3", "2/3", 0.0557], ["Mg", "2a", 0, 0, 0], ["Mg", "6h", 0.8402, 0.6804, 0.25]], "relaxed_in": "r²SCAN", "starting_structure": "a measured one from the Crystallography Open Database", "slab": {"atoms": 36, "thickness_A": 15.2, "surface_cell": {"a": 6.68, "b": 12.49, "gamma": 74.5}}}, "ground_state": {"method": "r²SCAN", "program": "dft", "energy_above_hull_meV_per_atom": 0, "magnetic_order": "none"}, "notes_on_the_results": {"notes": ["The cut breaks 23.6 Ba–Mg (3.80 to 3.92 Å), 8.7 Mg–Mg (3.20 to 3.48 Å) and 6.2 Ba–Ba (4.03 to 4.10 Å) bonds per nm², for the two new faces together.", "Another cut of this face gives 0.59 J/m².", "The remaining notes are on the crystal's structure and ground state.", "Learned potentials relaxed some other structures of this formula and put them higher, and DFT didn't calculate them, so one may still be lower."]}, "run_times": {"this_property": ["The learned potential PET-OMat, first guess at the structure, which DFT may not use (12 atoms): 8 s on 4 vCPUs (AMD EPYC).", "The learned potential PET-OMat, screening and relaxations of candidate slabs, 3 runs (at most 112 atoms): from 21 s (1 face) to 3.8 min (12 faces) on 16 vCPUs, summing to 5.2 min.", "r²SCAN relaxation in a fixed cell, 5 runs (cell with vacuum): from 14 s (12 atoms, 36 k-points, 4 steps) to 1.9 min (36 atoms, 18 k-points, 4 steps) on 16 vCPUs (AMD EPYC), summing to 4.9 min.", "r²SCAN single point, 9 runs: from 8 s (12 atoms, 567 k-points) to 2.5 min (36 atoms, 45 k-points, cell with vacuum) on 16 vCPUs (AMD EPYC), summing to 8.1 min.", "r²SCAN single point (12 atoms, 81 k-points, cell with vacuum): 30 s on 4 vCPUs (AMD EPYC).", "Together these used 4.9 vCPU-hours.", "These runs were for 5 cuts of its faces together."]}}